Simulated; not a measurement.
{"formula": "BaSrTe2", "space_group": "R-3m", "property": "Seebeck coefficient against doping and temperature", "of": {"carriers": "electrons"}, "method": {"name": "Boltzmann equation at a constant relaxation time, on r²SCAN's bands with spin–orbit coupling and without rVV10", "program": "The DFT code and BoltzTraP2 26.3.1", "known_error": "In our only tests with gaps over 1 eV in r²SCAN, on three oxides and TiCoSb, whose gaps reach 2.2 eV, it fell short of all 14 measured coefficients, typically by a third."}, "notes": ["BoltzTraP2 interpolated the bands from 196 k-points that symmetry leaves distinct, and misses further points near the edges by about 1 meV.", "Each mass is that of one parabolic band with as many electrons and the same conductivity or Seebeck coefficient.", "The values without an axis are for grains of all orientations side by side.", "While one sign of carrier conducts, the coefficient depends on how the relaxation time changes with energy, and not on its length. The second set of values has scattering in proportion to the density of states, which in doped crystals missed measurements by more, nearly always falling short, and sometimes had the wrong sign.", "The highest power factor is sought among the dopings of 10¹⁷ to 10²¹ per cm³ that give the coefficient the carriers' own sign, and leave the Fermi level within 0.5 eV of the gap.", "Doping only moves the Fermi level in the static crystal's bands, which is crude at 10²¹ per cm³. Phonon drag and polarons are left out, and whether the crystal can be so doped or so heated isn't calculated.", "The remaining notes are on the crystal's structure and ground state.", "The gap in r²SCAN+rVV10 is typically 20 to 30% too narrow, by our tests.", "With spin–orbit coupling a gap in r²SCAN+rVV10 is usually too narrow, so it needn't be nearer the real one than the gap without."], "caution": "Some of these results are doubtful; see the notes after them.", "values": {"net_doping_per_cm3": [1e+18, 1e+19, 1e+20, 1e+21], "seebeck_coefficient_microvolt_per_K": {"300 K": [-486, -291, -118, -30], "600 K": [-577, -379, -191, -59], "900 K": [-630, -433, -240, -86]}, "seebeck_coefficient_with_scattering_by_density_of_states_microvolt_per_K": {"300 K": [-437, -244, -85, -17], "600 K": [-528, -332, -149, -35], "900 K": [-581, -383, -194, -54]}, "seebeck_coefficient_by_axis_microvolt_per_K": {"a": {"300 K": [-486, -291, -118, -30], "600 K": [-577, -380, -192, -60], "900 K": [-631, -433, -240, -87]}, "c": {"300 K": [-486, -291, -118, -29], "600 K": [-576, -379, -191, -59], "900 K": [-630, -432, -239, -85]}}, "conductivity_over_relaxation_time_1e18_per_ohm_m_s": {"300 K": [0.075, 0.74, 7.3, 65], "600 K": [0.072, 0.72, 7.1, 65], "900 K": [0.07, 0.7, 6.9, 64]}, "conductivity_over_relaxation_time_by_axis_1e18_per_ohm_m_s": {"a": {"300 K": [0.075, 0.74, 7.3, 65], "600 K": [0.072, 0.72, 7.1, 65], "900 K": [0.07, 0.7, 7.0, 65]}, "c": {"300 K": [0.075, 0.75, 7.3, 64], "600 K": [0.072, 0.72, 7.1, 64], "900 K": [0.07, 0.7, 6.9, 63]}}, "undoped_seebeck_coefficient_microvolt_per_K": {"900 K": -309}, "undoped_seebeck_coefficient_with_scattering_by_density_of_states_microvolt_per_K": {"900 K": -295}, "undoped_seebeck_coefficient_by_axis_microvolt_per_K": {"a": {"900 K": -312}, "c": {"900 K": -304}}, "undoped_conductivity_over_relaxation_time_1e18_per_ohm_m_s": {"900 K": 0.00019}, "undoped_conductivity_over_relaxation_time_by_axis_1e18_per_ohm_m_s": {"a": {"900 K": 0.00019}, "c": {"900 K": 0.00019}}, "undoped_carriers_of_each_sign_per_cm3": {"900 K": 1700000000000000.0}, "fermi_level_above_the_conduction_band_bottom_eV": {"300 K": [-0.08, -0.02, 0.07, 0.36], "600 K": [-0.22, -0.1, 0.04, 0.35], "900 K": [-0.38, -0.2, 0.0, 0.34]}, "conductivity_mass_in_electron_masses": {"300 K": [0.38, 0.38, 0.39, 0.43], "600 K": [0.39, 0.39, 0.4, 0.44], "900 K": [0.4, 0.4, 0.41, 0.44]}, "seebeck_mass_in_electron_masses": {"300 K": [0.95, 0.95, 0.95, 0.99], "600 K": [0.95, 0.95, 0.96, 1.0], "900 K": [0.96, 0.96, 0.97, 1.0]}, "highest_power_factor_over_relaxation_time_1e10_W_per_m_K2_s": {"300 K": 10, "600 K": 28, "900 K": 51}, "doping_at_that_power_factor_per_cm3": {"300 K": 8e+19, "600 K": 2e+20, "900 K": 4e+20}, "seebeck_coefficient_at_that_power_factor_microvolt_per_K": {"300 K": -130, "600 K": -132, "900 K": -133}, "gap_of_these_bands_eV": 1.73}, "structure": {"cell": {"a": 4.836, "c": 23.716}, "sites": [["Ba", "3a", 0, 0, 0], ["Sr", "3b", 0, 0, 0.5], ["Te", "6c", 0, 0, 0.2457]], "relaxed_in": "r²SCAN+rVV10", "starting_structure": "a calculated one from the Alexandria database"}, "ground_state": {"method": "r²SCAN+rVV10", "program": "dft", "energy_above_hull_meV_per_atom": 7, "magnetic_order": "none"}, "notes_on_the_results": {"notes": ["The bands have a gap of 1.73 eV, against a gap of 1.99 eV without spin–orbit coupling.", "Within 0.3 eV of their bottom, the conduction bands have minima at the zone-boundary point k = (0, 0.5, 1) (3 valleys). Here k is in the reciprocal axes of the conventional cell. Valleys with a barrier of under 15 meV between them count as one.", "The undoped values hang on the gap, and the coefficient above all on the assumption that electrons and holes have the same relaxation time. At 900 K they hold only for a perfect crystal, since a real one's defects can outnumber so few carriers. At 900 K the coefficient can be tens of μV/K off, since the sums count no state over 18 kT from the Fermi level. At 300 and 600 K the gap is too wide for the sums to give them."]}, "run_times": {"this_property": ["r²SCAN single point, 2 runs (4 atoms): 6 s (64 k-points) and 8 s (256 k-points) on 4 vCPUs (AMD EPYC).", "r²SCAN single point with band energies, 2 runs (4 atoms, 64 k-points): 7 s (bands at 9 k-points) and 10 s (bands at 48 k-points) on 4 vCPUs (AMD EPYC).", "r²SCAN+SOC single point with band energies (4 atoms, 64 k-points, bands at 35 k-points): 13 s on 4 vCPUs (AMD EPYC).", "r²SCAN+SOC single point with band energies, 2 runs (4 atoms, 64 k-points): 13 s (bands at 99 k-points) and 13 s (bands at 102 k-points) on 16 vCPUs (AMD EPYC).", "BoltzTraP2, band interpolation and Boltzmann transport (4 atoms, 5 bands, 196 irreducible k-points): 5 s on 4 vCPUs (AMD EPYC).", "BoltzTraP2, band interpolation and search for valleys (4 atoms, 5 bands, 196 irreducible k-points): 3 s on 4 vCPUs (AMD EPYC).", "Together these used 10 vCPU-minutes."]}}